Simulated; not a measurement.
{"material": "amorphous Lu₂O₃ on Si", "family": "amorphous insulators on silicon, germanium and other cubic channels", "design": {"channel": "Si", "host": "Lu", "guest": null, "share": 0.5, "nitrogen": 0}, "what": "one periodic stack of amorphous Lu₂O₃ and Si(001), with two interfaces", "formula": "Lu44O82Si88", "method": "A stack is periodic, with two abrupt interfaces on Si(001), and has no native oxide, interlayer, hydrogen or fixed charge. The insulator has just enough extra anions to take the electrons of the faces' cut bonds. The insulator was melted and quenched between the faces by the learned potential PET-MAD, with every mass set to 25 u, under restraints that keep the channel whole, its back bonds free of anions, the anions apart and the film unpolarised. Then r²SCAN relaxed it for up to about eight steps at one k-point, with the channel's inner planes held, and lined up the two sides by the potentials at their atoms. The insulator's edges are medians over 6 cells of the glass alone, which PET-MAD quenched and r²SCAN relaxed. They are from PBE0 with 1/ε∞ of exact exchange, in one snapshot of PET-MAD's zero-point and 300 K vibrations. The channel's edges are HSE06's at r²SCAN's lattice, with the valence edge raised as spin–orbit coupling raises r²SCAN's. The code is our DFT code, but for the channel's lattice and spin–orbit shift and the glass's ε∞, which are VASP's.", "check_against_measurements": {"summary": "This method failed its check, against internal photoemission from one group on 12 channels and photoemission from seven groups on silicon. Between channels, a change in the insulator's conduction edge over the channel's valence edge was 0.68 eV off (root mean square), where 0.5 was allowed and predicting no change gives 0.70. A change of insulator was 0.69 eV off for electrons, against 0.64, and 0.87 for holes, against 0.92. Without silica, both were about twice as far off as predicting no change. Against internal photoemission, the conduction edges of insulators other than silica lay 0.5 eV too low on silicon, on average, and 0.5 eV too high on germanium. Barriers for holes were 0.7 eV too high on average, and Al₂O₃'s and HfO₂'s on silicon 0.9 to 2.3 eV too high. Nine of the alloy channels weren't compared, SiGe among them. The channel's gap, which the barrier for electrons subtracts, is unchecked, as are the density, the permittivity and the bonds.", "properties": {}}, "caveats": ["The potential feels no long-range field, and it sets where the ions near the interface end up, and so the interface's dipole. Melting eight pairs again in r²SCAN moved their mean barriers by up to 0.7 eV, and the standard errors leave that out.", "A stack has a gap if r²SCAN gives it over 0.3 eV at its one k-point. The others are averaged in, and the mean is unsound if they are the majority.", "By our own rule, a cell is partly crystallised if its cations' strongest Bragg peak is over half a perfect crystal's. Glassy ones have 0.15 to 0.4 of it, and some lie between.", "The hybrid's gaps of these glasses can miss those of real films by about 2 eV either way. Silica's is 9.9 eV against a measured 8.9 (Afanas'ev and Stesmans, 2000)."], "against_photoemission": "In this design's mean, the insulator's conduction edge over the channel's valence edge is 0.21 eV below one group's measured value, and the barrier for holes is 0.30 eV above what follows from that group's gap of the insulator.", "this_stack": {"electron_barrier_ev": 2.017, "hole_barrier_ev": 2.36, "r2scan_gap_at_one_k_point_ev": 1.258}, "mean_of_all_stacks": {"electron_barrier_ev": 1.777, "hole_barrier_ev": 2.6, "percent_with_a_gap": 90.0}, "partly_crystallised": false, "strongest_bragg_peak_of_the_cations": 0.337, "mean_atom_of_the_channel_faces": {"bonds_to_insulator_anions": 2.0, "bonds_to_insulator_cations": 0.0, "bonds_along_the_face": 0.0, "share_with_under_four_bonds": 0.0}, "largest_force_left_ev_angstrom": 0.051, "quench_ps": 13.8, "structure_from_learned_potential": {"lattice_angstrom": [[10.88, 0.0, 0.0], [0.0, 10.88, 0.0], [0.0, 0.0, 30.065]], "sites_fractional": [["Si", 0.9665, 0.9706, 0.4505], ["Si", 0.266, 0.2726, 0.456], ["Si", 0.016, 0.5239, 0.4596], ["Si", 0.2292, 0.7265, 0.4567], ["Si", 0.5204, 0.0162, 0.4526], ["Si", 0.7262, 0.2319, 0.4457], ["Si", 0.4788, 0.4752, 0.4556], ["Si", 0.7527, 0.7693, 0.4469], ["Si", 0.1231, 0.3816, 0.4115], ["Si", 0.3668, 0.1217, 0.4112], ["Si", 0.1202, 0.8671, 0.4089], ["Si", 0.372, 0.6206, 0.411], ["Si", 0.6171, 0.3773, 0.4055], ["Si", 0.8751, 0.1235, 0.406], ["Si", 0.6191, 0.8795, 0.4029], ["Si", 0.8733, 0.6216, 0.4099], ["Si", 0.003, 0.2533, 0.3638], ["Si", 0.2454, 0.997, 0.3641], ["Si", 0.9968, 0.7449, 0.3623], ["Si", 0.2484, 0.5, 0.3631], ["Si", 0.4936, 0.2452, 0.3625], ["Si", 0.7499, 0.0016, 0.3599], ["Si", 0.4937, 0.7461, 0.3628], ["Si", 0.7492, 0.5003, 0.3627], ["Si", 0.125, 0.125, 0.3166], ["Si", 0.375, 0.375, 0.3166], ["Si", 0.125, 0.625, 0.3166], ["Si", 0.375, 0.875, 0.3166], ["Si", 0.625, 0.125, 0.3166], ["Si", 0.875, 0.375, 0.3166], ["Si", 0.625, 0.625, 0.3166], ["Si", 0.875, 0.875, 0.3166], ["Si", 0.0, 0.0, 0.2714], ["Si", 0.25, 0.25, 0.2714], ["Si", 0.0, 0.5, 0.2714], ["Si", 0.25, 0.75, 0.2714], ["Si", 0.5, 0.0, 0.2714], ["Si", 0.75, 0.25, 0.2714], ["Si", 0.5, 0.5, 0.2714], ["Si", 0.75, 0.75, 0.2714], ["Si", 0.125, 0.375, 0.2262], ["Si", 0.375, 0.125, 0.2262], ["Si", 0.125, 0.875, 0.2262], ["Si", 0.375, 0.625, 0.2262], ["Si", 0.625, 0.375, 0.2262], ["Si", 0.875, 0.125, 0.2262], ["Si", 0.625, 0.875, 0.2262], ["Si", 0.875, 0.625, 0.2262], ["Si", 0.0, 0.25, 0.1809], ["Si", 0.25, 0.0, 0.1809], ["Si", 0.0, 0.75, 0.1809], ["Si", 0.25, 0.5, 0.1809], ["Si", 0.5, 0.25, 0.1809], ["Si", 0.75, 0.0, 0.1809], ["Si", 0.5, 0.75, 0.1809], ["Si", 0.75, 0.5, 0.1809], ["Si", 0.125, 0.125, 0.1357], ["Si", 0.375, 0.375, 0.1357], ["Si", 0.125, 0.625, 0.1357], ["Si", 0.375, 0.875, 0.1357], ["Si", 0.625, 0.125, 0.1357], ["Si", 0.875, 0.375, 0.1357], ["Si", 0.625, 0.625, 0.1357], ["Si", 0.875, 0.875, 0.1357], ["Si", 0.0009, 0.9979, 0.0876], ["Si", 0.254, 0.2457, 0.0907], ["Si", 0.0043, 0.4963, 0.0927], ["Si", 0.2502, 0.75, 0.0891], ["Si", 0.4993, 0.9997, 0.0924], ["Si", 0.7516, 0.2461, 0.0891], ["Si", 0.503, 0.4974, 0.088], ["Si", 0.7505, 0.7486, 0.0906], ["Si", 0.1313, 0.3737, 0.0478], ["Si", 0.3764, 0.1183, 0.0456], ["Si", 0.1233, 0.8702, 0.0408], ["Si", 0.3777, 0.6255, 0.0434], ["Si", 0.6216, 0.3625, 0.042], ["Si", 0.8798, 0.1253, 0.0412], ["Si", 0.6193, 0.8734, 0.0476], ["Si", 0.8796, 0.6195, 0.0484], ["Si", 0.9972, 0.2745, 0.9994], ["Si", 0.2697, 0.9814, 0.9986], ["Si", 0.0236, 0.7115, 0.9987], ["Si", 0.2375, 0.5098, 0.0014], ["Si", 0.5109, 0.2164, 0.9954], ["Si", 0.7258, 0.0127, 0.0027], ["Si", 0.4782, 0.7737, 0.9982], ["Si", 0.7788, 0.4687, 0.0059], ["Lu", 0.9211, 0.2636, 0.8969], ["Lu", 0.079, 0.336, 0.6361], ["O", 0.1705, 0.9023, 0.6738], ["O", 0.1497, 0.4458, 0.58], ["O", 0.3126, 0.3707, 0.8638], ["O", 0.2158, 0.3487, 0.765], ["O", 0.4617, 0.2452, 0.7782], ["O", 0.2074, 0.8903, 0.8417], ["O", 0.3701, 0.8725, 0.9805], ["O", 0.3431, 0.6308, 0.6723], ["Lu", 0.4642, 0.0926, 0.8236], ["Lu", 0.2652, 0.2459, 0.9179], ["O", 0.3045, 0.1078, 0.867], ["Lu", 0.3328, 0.9257, 0.8993], ["O", 0.9121, 0.7836, 0.5562], ["O", 0.6383, 0.1539, 0.8408], ["Lu", 0.5772, 0.7511, 0.8623], ["O", 0.446, 0.2376, 0.9483], ["O", 0.5309, 0.5206, 0.5019], ["O", 0.2834, 0.5652, 0.808], ["O", 0.9691, 0.4757, 0.507], ["Lu", 0.1283, 0.0661, 0.8295], ["O", 0.8501, 0.2545, 0.7805], ["O", 0.9768, 0.9695, 0.7912], ["O", 0.4344, 0.4898, 0.7369], ["O", 0.6168, 0.1328, 0.4618], ["O", 0.8649, 0.4433, 0.8676], ["Lu", 0.949, 0.6002, 0.582], ["O", 0.729, 0.2799, 0.9193], ["O", 0.9474, 0.2259, 0.5776], ["O", 0.1149, 0.6351, 0.4722], ["Lu", 0.2322, 0.5319, 0.7294], ["O", 0.6636, 0.0697, 0.7524], ["O", 0.7657, 0.4269, 0.7149], ["O", 0.8687, 0.673, 0.643], ["O", 0.1289, 0.5376, 0.887], ["O", 0.2364, 0.0429, 0.9512], ["Lu", 0.6548, 0.2666, 0.7469], ["O", 0.5996, 0.7619, 0.5794], ["O", 0.7897, 0.6418, 0.7525], ["Lu", 0.5896, 0.5541, 0.5662], ["Lu", 0.0922, 0.1327, 0.5471], ["O", 0.3764, 0.0685, 0.6814], ["O", 0.3793, 0.7392, 0.8792], ["O", 0.7626, 0.2709, 0.4958], ["O", 0.201, 0.207, 0.6011], ["Lu", 0.2289, 0.5854, 0.6179], ["O", 0.3786, 0.3666, 0.4724], ["O", 0.0592, 0.2462, 0.951], ["Lu", 0.8394, 0.4698, 0.7935], ["O", 0.6176, 0.5519, 0.6492], ["O", 0.5508, 0.7329, 0.954], ["O", 0.5227, 0.2863, 0.6866], ["Lu", 0.406, 0.8693, 0.5497], ["O", 0.9508, 0.7307, 0.9517], ["O", 0.0246, 0.0047, 0.4986], ["Lu", 0.8432, 0.3704, 0.5471], ["O", 0.9582, 0.6405, 0.8212], ["Lu", 0.7419, 0.857, 0.5414], ["Lu", 0.0287, 0.2542, 0.7465], ["Lu", 0.8609, 0.0911, 0.6231], ["O", 0.0998, 0.5418, 0.6708], ["O", 0.2741, 0.7767, 0.5055], ["Lu", 0.2444, 0.0247, 0.6258], ["O", 0.6775, 0.7379, 0.491], ["O", 0.9799, 0.7821, 0.7199], ["O", 0.2677, 0.3672, 0.6756], ["Lu", 0.9904, 0.8317, 0.6465], ["O", 0.0117, 0.459, 0.757], ["O", 0.5301, 0.7066, 0.7943], ["Lu", 0.4446, 0.4565, 0.664], ["Lu", 0.748, 0.7419, 0.955], ["O", 0.7284, 0.5383, 0.9619], ["O", 0.4571, 0.1848, 0.584], ["O", 0.038, 0.9863, 0.5991], ["O", 0.3926, 0.8847, 0.6194], ["O", 0.0031, 0.2014, 0.6807], ["Lu", 0.5365, 0.1282, 0.6458], ["Lu", 0.1437, 0.4291, 0.8269], ["O", 0.8606, 0.0895, 0.8772], ["Lu", 0.6859, 0.7532, 0.6441], ["Lu", 0.3254, 0.5513, 0.8958], ["Lu", 0.3123, 0.3288, 0.5636], ["O", 0.215, 0.2373, 0.5053], ["O", 0.1331, 0.6135, 0.9872], ["Lu", 0.7995, 0.0716, 0.8087], ["O", 0.723, 0.1852, 0.658], ["O", 0.1151, 0.7263, 0.5969], ["Lu", 0.1219, 0.9099, 0.7407], ["O", 0.2943, 0.4475, 0.9573], ["O", 0.7771, 0.5537, 0.5595], ["Lu", 0.9558, 0.6147, 0.888], ["O", 0.6613, 0.3408, 0.5778], ["O", 0.0757, 0.2506, 0.8511], ["O", 0.402, 0.4874, 0.5935], ["O", 0.8069, 0.911, 0.6459], ["Lu", 0.5964, 0.8897, 0.7595], ["O", 0.7471, 0.6779, 0.89], ["O", 0.8506, 0.8793, 0.466], ["O", 0.1737, 0.1032, 0.7608], ["Lu", 0.0943, 0.8509, 0.5427], ["Lu", 0.3656, 0.8178, 0.686], ["Lu", 0.3272, 0.7616, 0.8073], ["Lu", 0.3308, 0.226, 0.7251], ["Lu", 0.6111, 0.1768, 0.5392], ["O", 0.7212, 0.0464, 0.5688], ["Lu", 0.8881, 0.7848, 0.7853], ["O", 0.9046, 0.4312, 0.6245], ["O", 0.758, 0.9434, 0.9561], ["O", 0.5099, 0.9792, 0.5055], ["Lu", 0.4414, 0.4299, 0.8085], ["Lu", 0.7307, 0.3789, 0.6471], ["O", 0.6401, 0.4402, 0.792], ["Lu", 0.6762, 0.0954, 0.9058], ["O", 0.566, 0.7797, 0.7012], ["O", 0.8915, 0.3799, 0.9881], ["O", 0.6203, 0.1122, 0.9846], ["O", 0.5229, 0.9533, 0.8817], ["Lu", 0.6824, 0.4585, 0.8982], ["O", 0.7263, 0.8723, 0.8124], ["O", 0.4252, 0.9368, 0.7833], ["O", 0.5163, 0.526, 0.8716], ["Lu", 0.6052, 0.5896, 0.7407], ["O", 0.2468, 0.7583, 0.7435], ["O", 0.2444, 0.9802, 0.5548], ["Lu", 0.922, 0.5692, 0.7004]]}, "structure_after_r2scan": {"lattice_angstrom": [[10.88, 0.0, 0.0], [0.0, 10.88, 0.0], [0.0, 0.0, 30.065]], "sites_fractional": [["Si", 0.9639, 0.9744, 0.4505], ["Si", 0.2664, 0.2817, 0.4534], ["Si", 0.0131, 0.5284, 0.4602], ["Si", 0.2275, 0.7302, 0.4563], ["Si", 0.5247, 0.0205, 0.4501], ["Si", 0.7282, 0.2386, 0.4434], ["Si", 0.4853, 0.4751, 0.4507], ["Si", 0.749, 0.7711, 0.4503], ["Si", 0.1196, 0.3858, 0.4109], ["Si", 0.3656, 0.1241, 0.4112], ["Si", 0.1174, 0.8693, 0.4093], ["Si", 0.3727, 0.6254, 0.4108], ["Si", 0.6185, 0.3771, 0.4014], ["Si", 0.8765, 0.1265, 0.4055], ["Si", 0.6197, 0.8775, 0.4031], ["Si", 0.8704, 0.6255, 0.4115], ["Si", 0.004, 0.2544, 0.3628], ["Si", 0.245, 0.9975, 0.364], ["Si", 0.996, 0.7451, 0.3625], ["Si", 0.2487, 0.5022, 0.3629], ["Si", 0.4928, 0.2433, 0.3612], ["Si", 0.7506, 0.0012, 0.3601], ["Si", 0.4945, 0.747, 0.362], ["Si", 0.7517, 0.5034, 0.3619], ["Si", 0.125, 0.125, 0.3166], ["Si", 0.375, 0.375, 0.3166], ["Si", 0.125, 0.625, 0.3166], ["Si", 0.375, 0.875, 0.3166], ["Si", 0.625, 0.125, 0.3166], ["Si", 0.875, 0.375, 0.3166], ["Si", 0.625, 0.625, 0.3166], ["Si", 0.875, 0.875, 0.3166], ["Si", 0.0, 0.0, 0.2714], ["Si", 0.25, 0.25, 0.2714], ["Si", 0.0, 0.5, 0.2714], ["Si", 0.25, 0.75, 0.2714], ["Si", 0.5, 0.0, 0.2714], ["Si", 0.75, 0.25, 0.2714], ["Si", 0.5, 0.5, 0.2714], ["Si", 0.75, 0.75, 0.2714], ["Si", 0.125, 0.375, 0.2262], ["Si", 0.375, 0.125, 0.2262], ["Si", 0.125, 0.875, 0.2262], ["Si", 0.375, 0.625, 0.2262], ["Si", 0.625, 0.375, 0.2262], ["Si", 0.875, 0.125, 0.2262], ["Si", 0.625, 0.875, 0.2262], ["Si", 0.875, 0.625, 0.2262], ["Si", 0.0, 0.25, 0.1809], ["Si", 0.25, 0.0, 0.1809], ["Si", 0.0, 0.75, 0.1809], ["Si", 0.25, 0.5, 0.1809], ["Si", 0.5, 0.25, 0.1809], ["Si", 0.75, 0.0, 0.1809], ["Si", 0.5, 0.75, 0.1809], ["Si", 0.75, 0.5, 0.1809], ["Si", 0.125, 0.125, 0.1357], ["Si", 0.375, 0.375, 0.1357], ["Si", 0.125, 0.625, 0.1357], ["Si", 0.375, 0.875, 0.1357], ["Si", 0.625, 0.125, 0.1357], ["Si", 0.875, 0.375, 0.1357], ["Si", 0.625, 0.625, 0.1357], ["Si", 0.875, 0.875, 0.1357], ["Si", 0.0023, 0.9978, 0.0877], ["Si", 0.2556, 0.2453, 0.0908], ["Si", 0.0062, 0.4961, 0.0927], ["Si", 0.2514, 0.7502, 0.089], ["Si", 0.4996, 0.0002, 0.0923], ["Si", 0.7524, 0.2463, 0.0892], ["Si", 0.504, 0.4979, 0.0882], ["Si", 0.7514, 0.7487, 0.0908], ["Si", 0.1377, 0.3772, 0.0478], ["Si", 0.3797, 0.1212, 0.0449], ["Si", 0.1282, 0.8737, 0.0404], ["Si", 0.3812, 0.6283, 0.0433], ["Si", 0.6253, 0.366, 0.042], ["Si", 0.883, 0.1276, 0.0415], ["Si", 0.6229, 0.8761, 0.0476], ["Si", 0.8829, 0.622, 0.0487], ["Si", 0.0025, 0.2784, 0.0007], ["Si", 0.2758, 0.9845, 0.997], ["Si", 0.0283, 0.7148, 0.9996], ["Si", 0.2424, 0.5138, 0.0001], ["Si", 0.5165, 0.2205, 0.9955], ["Si", 0.7295, 0.0163, 0.0027], ["Si", 0.4837, 0.7765, 0.9983], ["Si", 0.784, 0.4716, 0.0058], ["Lu", 0.9369, 0.2751, 0.898], ["Lu", 0.1166, 0.3709, 0.6375], ["O", 0.1839, 0.936, 0.6769], ["O", 0.1795, 0.4797, 0.58], ["O", 0.3364, 0.382, 0.8618], ["O", 0.2436, 0.359, 0.7621], ["O", 0.4881, 0.2546, 0.774], ["O", 0.2289, 0.9064, 0.8357], ["O", 0.3771, 0.8756, 0.9796], ["O", 0.365, 0.6464, 0.672], ["Lu", 0.4796, 0.1087, 0.822], ["Lu", 0.2727, 0.2592, 0.9153], ["O", 0.3219, 0.1191, 0.8662], ["Lu", 0.3487, 0.9358, 0.8971], ["O", 0.9068, 0.7967, 0.5538], ["O", 0.6547, 0.1632, 0.8407], ["Lu", 0.6004, 0.7699, 0.8593], ["O", 0.4508, 0.2454, 0.9488], ["O", 0.5547, 0.5095, 0.4953], ["O", 0.3066, 0.5775, 0.8055], ["O", 0.9615, 0.4914, 0.5088], ["Lu", 0.1439, 0.0837, 0.8296], ["O", 0.8821, 0.2677, 0.7803], ["O", 0.9934, 0.9837, 0.793], ["O", 0.4558, 0.5049, 0.7349], ["O", 0.62, 0.1378, 0.4583], ["O", 0.8827, 0.4538, 0.8674], ["Lu", 0.9563, 0.611, 0.5812], ["O", 0.7418, 0.29, 0.9189], ["O", 0.9331, 0.2087, 0.5697], ["O", 0.1187, 0.6335, 0.4711], ["Lu", 0.2599, 0.55, 0.7285], ["O", 0.6964, 0.0848, 0.7508], ["O", 0.8188, 0.4403, 0.712], ["O", 0.8873, 0.6817, 0.6453], ["O", 0.1522, 0.5549, 0.8839], ["O", 0.2445, 0.0457, 0.9493], ["Lu", 0.688, 0.277, 0.7372], ["O", 0.6108, 0.789, 0.5814], ["O", 0.8085, 0.6582, 0.7538], ["Lu", 0.5975, 0.6032, 0.5532], ["Lu", 0.099, 0.1471, 0.545], ["O", 0.4128, 0.0761, 0.6687], ["O", 0.3988, 0.7515, 0.8763], ["O", 0.7599, 0.2833, 0.4933], ["O", 0.2071, 0.2305, 0.597], ["Lu", 0.259, 0.6321, 0.6139], ["O", 0.3808, 0.3743, 0.4694], ["O", 0.0682, 0.2516, 0.953], ["Lu", 0.8593, 0.4799, 0.7928], ["O", 0.64, 0.5779, 0.6625], ["O", 0.5569, 0.7321, 0.9547], ["O", 0.5412, 0.3063, 0.6835], ["Lu", 0.3997, 0.8832, 0.5465], ["O", 0.9592, 0.7388, 0.9522], ["O", 0.0238, 0.0127, 0.4978], ["Lu", 0.8441, 0.3689, 0.5485], ["O", 0.9722, 0.6566, 0.823], ["Lu", 0.7417, 0.8884, 0.5424], ["Lu", 0.0545, 0.2728, 0.7433], ["Lu", 0.8945, 0.1209, 0.6326], ["O", 0.1249, 0.5635, 0.6702], ["O", 0.2729, 0.7825, 0.5051], ["Lu", 0.2569, 0.046, 0.6234], ["O", 0.6799, 0.739, 0.4966], ["O", 0.0015, 0.7968, 0.7228], ["O", 0.2942, 0.3805, 0.6737], ["Lu", 0.0094, 0.847, 0.6502], ["O", 0.0412, 0.4773, 0.76], ["O", 0.5495, 0.7278, 0.7914], ["Lu", 0.4664, 0.4775, 0.6599], ["Lu", 0.7557, 0.7465, 0.9552], ["O", 0.735, 0.5433, 0.962], ["O", 0.4555, 0.212, 0.5765], ["O", 0.0554, 0.9992, 0.5997], ["O", 0.3515, 0.8464, 0.6128], ["O", 0.0324, 0.2198, 0.6763], ["Lu", 0.5751, 0.1649, 0.6352], ["Lu", 0.1675, 0.441, 0.825], ["O", 0.8784, 0.1024, 0.8778], ["Lu", 0.7077, 0.7708, 0.6446], ["Lu", 0.3501, 0.5626, 0.8938], ["Lu", 0.3241, 0.3564, 0.5585], ["O", 0.2123, 0.2578, 0.503], ["O", 0.1346, 0.6144, 0.9866], ["Lu", 0.8191, 0.0892, 0.8085], ["O", 0.7534, 0.2189, 0.6656], ["O", 0.1071, 0.7401, 0.5972], ["Lu", 0.1442, 0.9234, 0.7447], ["O", 0.2999, 0.4566, 0.9551], ["O", 0.7664, 0.5479, 0.5733], ["Lu", 0.9757, 0.6229, 0.8888], ["O", 0.6787, 0.3151, 0.5855], ["O", 0.1039, 0.2662, 0.8573], ["O", 0.4322, 0.5208, 0.5876], ["O", 0.8327, 0.9324, 0.6478], ["Lu", 0.6169, 0.9101, 0.7575], ["O", 0.761, 0.6872, 0.8902], ["O", 0.8425, 0.8887, 0.4662], ["O", 0.1877, 0.1204, 0.7608], ["Lu", 0.0916, 0.8677, 0.5452], ["Lu", 0.3828, 0.8392, 0.6841], ["Lu", 0.3521, 0.7733, 0.8046], ["Lu", 0.361, 0.2388, 0.7206], ["Lu", 0.6104, 0.1875, 0.536], ["O", 0.6842, 0.0555, 0.5773], ["Lu", 0.9027, 0.8011, 0.7882], ["O", 0.936, 0.4304, 0.6147], ["O", 0.7652, 0.9484, 0.9562], ["O", 0.5214, 0.9798, 0.5026], ["Lu", 0.4662, 0.4383, 0.8046], ["Lu", 0.7597, 0.4196, 0.6443], ["O", 0.6639, 0.4505, 0.7848], ["Lu", 0.6925, 0.1041, 0.9054], ["O", 0.5826, 0.8096, 0.6979], ["O", 0.8975, 0.3835, 0.9881], ["O", 0.626, 0.1169, 0.9837], ["O", 0.5382, 0.9635, 0.8803], ["Lu", 0.6985, 0.4693, 0.8971], ["O", 0.7402, 0.8892, 0.8139], ["O", 0.4431, 0.9589, 0.7779], ["O", 0.5379, 0.5364, 0.867], ["Lu", 0.6247, 0.6082, 0.7377], ["O", 0.2702, 0.7708, 0.7406], ["O", 0.2525, 0.0027, 0.5507], ["Lu", 0.9537, 0.5951, 0.7056]]}, "definitions": "The barrier for holes is the channel's valence edge less the insulator's, and that for electrons is the insulator's conduction edge less the channel's. By our own rule, the glass's valence edge passes over one filled level for every 20 anions, which in oxides usually puts it 0.2 to 0.7 eV under the highest, and with nitrogen can put it further. Its conduction edge passes over up to as many empty levels that are spread over fewer than ten atoms.", "run_times": ["r²SCAN and HSE06 on the channel's crystal in our DFT code (8 atoms): 26 s on 16 vCPUs (Intel Xeon).", "melt, quench and vibrations of the glass with PET-MAD, 6 runs (100 atoms): 776 to 1,995 s each on 4 vCPUs (AMD EPYC, Intel Xeon).", "r²SCAN relaxation of the glass in our DFT code, 6 runs (100 atoms): 135 to 831 s each on 16 vCPUs (AMD EPYC).", "levels of the glass in our DFT code, once with HSE06 and twice with dielectric-dependent PBE0, 6 runs (100 atoms): 531 to 915 s each on 16 vCPUs (AMD EPYC, Intel Xeon).", "melt and quench of the insulator on the channel with PET-MAD, 10 runs (214 atoms): 497 to 2,232 s each on 16 vCPUs (AMD EPYC, Intel Xeon).", "r²SCAN relaxation of the stack in our DFT code, 10 runs (214 atoms): 142 to 406 s each on 16 vCPUs (Intel Xeon)."]}